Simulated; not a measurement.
{"film": "amorphous In–Ga–Zn oxide (In:Ga:Zn = 1:3:2)", "defect": "one added F", "method": "Plane-wave PAW DFT in our DFT code, at the one k-point (¼, ¼, ¼) and at the film's own fixed lattice. r²SCAN found the structures, with the middle of a smooth cutoff at 330 eV in the searches and then at 540 eV. HSE06, DD-PBE0 and HISS are single points at those structures, at 510 eV. DD-PBE0 has 1/ε∞ = 0.294 of exact exchange, by the film's calculated ε∞, and HISS is a double range-separated hybrid. An even number of electrons was relaxed without spin, and then tested for a lower magnetic state in r²SCAN, but not in the hybrids. \"HSE06, relaxed\" is no single point, but has each structure converged again in HSE06. At each charge DFT relaxed starting structures about the site. Where a first round of those gave a form of the wanted sort, with an even number of electrons, a learned potential proposed more. The lowest form of that sort was taken, which needn't be the lowest in the cell. Where hops were searched, it then settled, step by step, into any lower minimum that it reaches with its charge kept, either over less than 0.2 eV or, if that minimum is no hop away, by a way no higher than its lowest hop. The film wasn't annealed about it. Only the ion F⁻ was searched, between the film's atoms or in the place of an O that it pushes out. The first starts lay within about 3.5 Å of the chosen O, and were followed wherever they relaxed to. A formation energy has the Fermi level at the same method's conduction edge, counts F from ½F₂ at rest, and has Kumagai and Oba's correction for a charge's images. A site that has no such form, as one that traps nothing, has no value. Two sites that lead to one form count once. Each quantity is over the sites that have it in all the methods shown, if there are at least four, and a method that lacks over a fifth of its sites isn't shown. Any groups are by the metals about the defect's anion, or for a level or a filling about the O that was taken out.", "film's_making": "The film is modelled by 8 cubic, periodic and stoichiometric cells of 168 atoms, with no surface and no hydrogen of their own. A learned potential cooled each from a melt, at 10 K/ps from 1,900 to 700 K, at no pressure. r²SCAN relaxed the cells to zero pressure, though a cube keeps a shear stress of about 1 GPa, and aged them: it put a vacancy (neutral, and +2) or a proton at each O, or a hydride beside each metal atom, relaxed, undid that and relaxed again, and kept any form that was over 0.04 eV lower with no O–O or metal–metal bond. A wider search can still find lower ones. A sputtered or ALD film isn't made so, and its structure may differ.", "known_errors": {"levels": "At 30 sites of ten such defects in three compositions, r²SCAN's search was repeated with up to twice the starts and other random shakes. Of their 55 forms, 51 kept their energy within 0.05 eV. The other four differed by 0.3 to 0.5 eV (20 to 35% of r²SCAN's mean gap), two each way, so a search can miss a lower form. In cells four times as large, relaxed again in r²SCAN at the lower cutoff and with no new search, 55 formation energies moved by 0.13 eV, and 39 levels by 0.12 (root mean squares; both about 9% of that gap). Those of charged added O, of two holes and of two trapped electrons moved by up to 0.5. At the same structures, 16 r²SCAN levels differed in VASP by 0.04 eV, and 47 formation energies by 0.08 (root mean squares; 3 and 6% of that gap)."}, "lab_check": {"levels": "No energy or level of this defect in an amorphous film was compared with a measurement, so those and their trends with composition are unchecked. In crystals, the enthalpies of making ZnF₂ and GaF₃ from their metals' oxides and F₂, with O₂ given off, were compared with measured ones, at 298 K and with r²SCAN's harmonic modes. HSE06's were 2.5% off (0.05 eV for each F; a root mean square), within our bar of 0.2 eV, r²SCAN's and DD-PBE0's 3%, and HISS's 6%. HSE06's gap of amorphous InGaZnO₄ is 21% under measured ones, and DD-PBE0's and HISS's are 8 to 9% over."}, "density_g/cm³": 5.48, "sites": "16 in 8 cells, each an O that was chosen at random, apart from its cell's others", "of_which_had_their_hops_searched,_and_so_could_settle_lower": 16, "mean_gap_eV": {"r²SCAN": 1.67, "HSE06": 2.83, "DD-PBE0": 3.97, "HISS": 3.77, "HSE06, relaxed": 2.89}, "the formation energy at charge −1, in eV": {"sites": 14, "mean": {"r²SCAN": -3.42, "HSE06": -3.42, "DD-PBE0": -3.96, "HISS": -4.05, "HSE06, relaxed": -3.45}, "standard_deviation": {"r²SCAN": 0.2, "HSE06": 0.19, "DD-PBE0": 0.2, "HISS": 0.21, "HSE06, relaxed": 0.19}, "least": {"r²SCAN": -3.65, "HSE06": -3.68, "DD-PBE0": -4.24, "HISS": -4.42, "HSE06, relaxed": -3.7}, "most": {"r²SCAN": -2.95, "HSE06": -2.94, "DD-PBE0": -3.47, "HISS": -3.54, "HSE06, relaxed": -2.97}, "HSE06's_mean_by_the_metals": {"GaZn": "-3.46 at 5 sites", "InGa": "-3.33 at 3 sites"}}}